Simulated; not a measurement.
{"formula": "LaRh2Cu4", "space_group": "I4/mmm", "property": "magnetic moments under pressure", "method": {"name": "r²SCAN, from cells of slightly less and more volume with the shape and atoms relaxed, at 0 K", "program": "dft", "known_error": "In our tests of r²SCAN on three strongly magnetic metals, the net moment's fall with pressure was within 12% of the measured one in two of them, but three times too small in YFe₂, and in 29 crystals whose d ln m/d ln V was 1 or more, another meta-GGA found no magnetic order in half, and typically differed by a factor of two in the rest."}, "notes": ["The remaining notes are on the crystal's structure and ground state.", "r²SCAN can give a metal moments that are too large, or that the real one lacks, and can choose the wrong order."], "caution": "The crystal's structure or ground state is in some doubt; see the notes after the results.", "structure": {"cell": {"a": 6.436, "c": 5.138}, "sites": [["La", "2a", 0, 0, 0], ["Rh", "4d", 0, 0.5, 0.25], ["Cu", "8h", 0.3087, 0.3087, 0]], "relaxed_in": "r²SCAN", "starting_structure": "a calculated one from the Alexandria database"}, "values": {"log_moment_slope_with_log_volume": 1.49, "hydrostatic_bulk_modulus_GPa": 142}, "ground_state": {"method": "r²SCAN", "program": "dft", "energy_above_hull_meV_per_atom": 111, "magnetic_order": "ferromagnetic"}, "notes_on_the_results": {"notes": ["With 2% less and more volume (steps of 0.02 in ln V), and the shape and atoms relaxed, in the same magnetic order, the pressure changes by +2.98 and −2.70 GPa, which is a bulk modulus of 142 GPa. Each 1% of volume changes a by 0.36% and c by 0.29%.", "The integral of the spin density's size, which is 0.22 μB per atom, changes by −3.02% when squeezed and by +2.93% when stretched, so d ln m/d ln V is 1.49. The net moment changes by −0.032 and +0.030 μB per formula unit.", "The remaining notes are on the crystal's structure and ground state.", "The ground state leaves out spin–orbit coupling, which is strong on Rh, and can change or remove the moments, and with them the order and any gap."]}, "run_times": {"this_property": ["r²SCAN relaxation in a fixed cell, 5 runs (7 atoms, 864 k-points, spin-polarised): from 9 s to 35 s (both of those: 2 steps) on 16 vCPUs (Intel Xeon), summing to 2.1 min."]}}